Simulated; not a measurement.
{"material": "amorphous SiO₂/largely crystalline HfO₂ with an oxide layer of Ac, at 10.9×10¹⁴ cations/cm²", "family": "thinner and thicker dipole layers between amorphous silica and largely crystalline hafnia", "design": {"dopant": "Ac", "codopant": null, "share": 50, "cations": 12}, "added_cations_1e14_per_cm2": {"Ac": 10.88}, "method": "Learned potentials made this structure. NEP89 quenched the two films, and PET-MAD relaxed them, and then, with every mass set to 25 u, melted the middle of the stack at 5000 K, held it at 3200 K for 4.5 ps, cooled it to 1400 K in 9 ps and then to 100 K, and relaxed it. r²SCAN at 500 eV (PAW, Γ point, dipole correction) then relaxed it for up to 12 steps, towards 0.12 eV/Å. Atoms tagged 0 stayed where the potentials put them, and those tagged 2 moved as one body. The undoped stacks' and crystalline oxides' values were calculated beforehand in the DFT code, with the same PAW files. A threshold shift is the vacuum step of a blank, which is the same stack with a layer of HfO₂, less this stack's. The blank's layer has as many cations as this one. What HSE06 adds to the blank is taken from a blank with eight. No cell was tested for whether bonds still join the silica to the hafnia.", "check_against_measurements": "At this dose the method failed its check. With La, Al and Y, mean shifts from the blank were 0.37 V off, where predicting no shift gives 0.29, though the three came out in the measured order. From the stack with no layer, which wasn't the check's zero, they were 0.20 V off. The measured values were interpolated or scaled from other doses, and the other elements and quantities are unchecked at this one. No measured shift was compared for Ac.", "limits": "There is no silicon channel, gate metal or fixed charge, and the layer was put at the interface by hand. The potentials have no explicit long-range electrostatics. PET-MAD's energies favour large dipoles more than r²SCAN's do, so it probably exaggerates differences between layers. The slab's free faces can set its gap. The melt's height is fixed by an assumed volume for each oxide, which the added thickness mostly repeats.", "note": "This is one small glass. Its step scatters from glass to glass by 0.6 to 1.2 V, depending on the layer, so only the mean of many is a prediction. A state's shares are as the DFT code divides it among the atoms, and another division would give other shares.", "zero_of_the_shifts": "The blank only adds HfO₂ to HfO₂, which should shift nothing, yet its vacuum step lies 0.41 ± 0.05 V from that of the stack with no layer, for an unknown cause. So the zero of these shifts is unsure by about that much, and those from the blank were mostly more negative than the measured ones.", "threshold_shift_of_all_cells_V": {"mean": -0.761, "standard_error": 0.081, "cells": 127, "mean_from_the_stack_with_no_layer": -0.349}, "r2SCAN": {"vacuum_step_hafnia_less_silica_eV": -0.317, "slab_gap_eV": 3.981, "highest_filled_state_shares": {"Si": 0.0, "O": 0.96, "Hf": 0.03, "Ac": 0.01}, "lowest_empty_state_shares": {"Si": 0.09, "O": 0.59, "Hf": 0.26, "Ac": 0.07}, "threshold_shift_V": -1.346, "largest_force_left_eV_per_angstrom": 0.547, "dopants": {"Ac": {"effective_coordination_number": 5.64, "oxygen_bond_angstrom": 2.538, "share_of_its_oxygens_on_Si": 0.36, "share_of_its_oxygens_on_Hf": 0.59}}, "Si_O_Si_bridges": 41, "oxygens_on_one_Si": 14, "O_O_bonds": 0}, "structure_from_the_learned_potentials": {"cell_angstrom": [10.5, 10.5, 31.0], "elements": "Si O O Si O O O O O O O O O O Si O O O O Si O Si O Si O O O Si O O Si O Si Si O O O O O Si O O Si Si Si Si Si O O O O O O Si Si O O O Si Si Si Si O O O O O O Si Si O O O O O Hf O O Hf Hf O O O Hf Hf O Hf O Hf O O Hf O O O O O O O O O O Hf Hf O Hf O Hf Hf Hf O O Hf O O O O O O O O Hf O O O O O O Hf O O Hf O Hf Hf O Hf O Hf Hf Hf O O O O Ac O O Ac O Ac O O O O Ac Ac Ac Ac Ac O O O O O Ac O Ac O Ac O O Ac O", "tags": "011000001100101101111111010100100110011011101011111001101100001100000110122221121212221222111222221221211121111121112211121121211222111122212122111111111111111111111111111111", "positions_angstrom": [[5.218, 5.362, 7.796], [2.338, 8.238, 12.277], [7.916, 2.805, 10.475], [4.324, 3.213, 5.907], [1.137, 1.319, 5.723], [6.629, 0.207, 5.925], [0.399, 10.289, 7.877], [4.559, 6.758, 7.237], [0.826, 4.783, 9.345], [6.445, 4.594, 11.477], [2.836, 3.386, 5.265], [2.194, 7.564, 6.453], [1.186, 0.022, 11.565], [7.838, 1.337, 8.042], [1.007, 3.161, 8.961], [0.803, 8.518, 9.935], [4.456, 1.588, 6.036], [5.897, 8.844, 9.739], [2.768, 5.781, 14.062], [0.401, 1.34, 11.12], [8.67, 5.248, 9.899], [4.569, 9.726, 9.22], [3.958, 0.119, 10.437], [6.692, 2.413, 16.27], [0.028, 6.51, 5.304], [10.202, 2.158, 12.29], [10.154, 7.907, 7.458], [1.127, 8.908, 11.507], [5.563, 3.87, 5.031], [4.366, 4.037, 7.33], [4.209, 5.362, 13.366], [4.326, 9.26, 6.084], [7.028, 4.199, 5.733], [9.75, 4.723, 8.819], [10.272, 8.494, 12.379], [3.38, 8.829, 8.449], [7.637, 2.713, 5.941], [7.677, 8.589, 11.599], [4.138, 8.38, 19.879], [1.472, 2.885, 6.001], [5.132, 5.208, 9.412], [5.305, 6.533, 13.448], [8.742, 8.844, 12.81], [0.607, 7.782, 6.135], [5.004, 4.304, 10.757], [0.201, 0.11, 6.256], [7.442, 9.289, 10.14], [8.72, 4.446, 12.494], [3.124, 1.754, 12.571], [7.943, 3.119, 15.442], [5.475, 0.732, 12.428], [1.792, 2.91, 7.593], [9.182, 0.542, 5.944], [7.996, 4.343, 11.075], [8.314, 1.474, 9.573], [9.522, 5.233, 7.354], [5.947, 1.534, 15.135], [1.445, 2.312, 10.249], [10.381, 8.952, 8.69], [7.81, 1.194, 6.441], [5.103, 0.162, 6.477], [3.623, 8.076, 7.023], [9.851, 3.064, 8.707], [9.761, 0.898, 10.04], [5.194, 0.178, 8.085], [0.514, 9.245, 5.42], [6.644, 5.122, 7.028], [0.252, 3.848, 5.528], [9.777, 5.136, 5.767], [4.263, 1.365, 11.522], [4.783, 2.699, 10.642], [8.309, 4.967, 5.045], [2.155, 0.483, 20.211], [5.572, 8.531, 24.144], [5.574, 5.812, 23.96], [2.076, 7.067, 25.542], [2.075, 5.813, 23.96], [1.548, 7.173, 21.119], [6.758, 5.052, 18.043], [5.57, 1.811, 25.533], [3.725, 1.821, 21.941], [3.82, 0.518, 25.898], [7.107, 9.909, 22.287], [7.321, 9.649, 24.43], [0.323, 4.404, 24.448], [2.07, 3.286, 24.151], [3.674, 5.197, 16.096], [7.319, 2.958, 25.968], [9.069, 1.811, 25.536], [9.072, 3.29, 24.155], [9.994, 8.407, 16.533], [5.684, 1.496, 21.893], [9.084, 8.448, 21.319], [7.321, 8.213, 25.964], [2.066, 0.563, 23.947], [9.076, 5.818, 23.966], [9.069, 0.564, 23.947], [2.074, 8.533, 24.144], [7.22, 1.322, 17.392], [0.32, 2.958, 25.969], [5.57, 0.56, 23.946], [9.365, 0.028, 19.585], [3.822, 4.401, 24.44], [1.787, 1.175, 22.041], [10.441, 1.757, 21.825], [5.694, 5.09, 21.546], [3.824, 8.215, 25.963], [2.3, 8.9, 20.618], [7.405, 0.501, 19.189], [1.951, 5.397, 21.778], [9.015, 5.951, 20.35], [3.842, 4.818, 22.291], [5.573, 7.065, 25.543], [1.923, 4.207, 20.237], [1.238, 8.928, 18.906], [0.227, 4.669, 22.382], [7.319, 0.517, 25.903], [3.826, 5.77, 25.915], [2.82, 3.759, 17.06], [8.304, 3.82, 18.404], [5.762, 5.575, 19.641], [3.823, 9.65, 24.426], [5.686, 3.174, 20.866], [0.697, 9.847, 22.191], [7.323, 5.77, 25.92], [6.536, 7.141, 21.697], [9.073, 8.536, 24.152], [3.824, 9.428, 22.248], [9.183, 0.002, 21.711], [5.573, 3.285, 24.148], [0.33, 5.771, 25.923], [2.069, 1.811, 25.535], [2.65, 6.861, 16.547], [5.49, 8.853, 21.34], [8.511, 6.686, 22.053], [7.289, 9.191, 18.429], [0.324, 9.652, 24.428], [0.318, 0.516, 25.903], [9.075, 7.068, 25.548], [0.87, 0.407, 18.231], [7.322, 4.404, 24.445], [5.87, 8.893, 15.435], [3.82, 2.959, 25.964], [0.327, 8.214, 25.962], [8.542, 10.324, 13.437], [7.777, 5.753, 14.736], [3.098, 9.443, 15.016], [7.968, 6.318, 17.102], [3.227, 1.566, 15.077], [2.678, 0.758, 17.444], [10.319, 3.28, 16.701], [5.24, 6.115, 16.861], [4.607, 4.182, 14.43], [3.903, 4.872, 11.821], [8.76, 9.004, 9.223], [7.484, 1.869, 13.046], [3.291, 2.682, 19.171], [4.352, 8.504, 17.188], [1.073, 7.704, 14.955], [4.663, 8.884, 13.325], [1.283, 2.887, 14.81], [10.212, 5.429, 14.788], [7.507, 4.695, 22.312], [8.437, 7.88, 14.049], [0.657, 2.328, 18.768], [0.819, 4.209, 13.043], [7.806, 1.506, 21.018], [9.457, 7.802, 18.834], [5.767, 3.493, 17.058], [8.109, 9.707, 15.953], [7.344, 0.404, 10.38], [5.618, 0.22, 20.27], [9.462, 3.518, 20.542], [10.17, 0.826, 16.704]]}, "structure_after_r2SCAN": {"cell_angstrom": [10.5, 10.5, 31.0], "elements": "Si O O Si O O O O O O O O O O Si O O O O Si O Si O Si O O O Si O O Si O Si Si O O O O O Si O O Si Si Si Si Si O O O O O O Si Si O O O Si Si Si Si O O O O O O Si Si O O O O O Hf O O Hf Hf O O O Hf Hf O Hf O Hf O O Hf O O O O O O O O O O Hf Hf O Hf O Hf Hf Hf O O Hf O O O O O O O O Hf O O O O O O Hf O O Hf O Hf Hf O Hf O Hf Hf Hf O O O O Ac O O Ac O Ac O O O O Ac Ac Ac Ac Ac O O O O O Ac O Ac O Ac O O Ac O", "tags": "011000001100101101111111010100100110011011101011111001101100001100000110122221121212221222111222221221211121111121112211121121211222111122212122111111111111111111111111111111", "positions_angstrom": [[5.218, 5.362, 7.796], [2.369, 8.1, 12.211], [7.981, 2.726, 10.446], [4.324, 3.213, 5.907], [1.137, 1.319, 5.723], [6.629, 0.207, 5.925], [0.399, 10.289, 7.877], [4.559, 6.758, 7.237], [0.827, 4.749, 9.348], [6.493, 4.485, 11.403], [2.836, 3.386, 5.265], [2.194, 7.564, 6.453], [1.292, -0.067, 11.443], [7.838, 1.337, 8.042], [0.989, 3.133, 8.951], [0.833, 8.442, 9.87], [4.456, 1.588, 6.036], [5.909, 8.792, 9.682], [3.132, 5.531, 14.052], [0.429, 1.22, 11.069], [8.674, 5.192, 9.888], [4.586, 9.708, 9.221], [4.002, 0.095, 10.44], [6.996, 2.066, 16.313], [0.028, 6.51, 5.304], [10.244, 1.989, 12.267], [10.154, 7.907, 7.458], [1.182, 8.817, 11.45], [5.563, 3.87, 5.031], [4.366, 4.037, 7.33], [4.514, 5.267, 13.203], [4.326, 9.26, 6.084], [7.028, 4.199, 5.733], [9.757, 4.693, 8.813], [10.298, 8.468, 12.273], [3.38, 8.829, 8.449], [7.637, 2.713, 5.941], [7.678, 8.503, 11.584], [5.012, 8.716, 19.576], [1.472, 2.885, 6.001], [5.188, 5.233, 9.386], [5.491, 6.53, 13.225], [8.784, 8.719, 12.792], [0.607, 7.782, 6.135], [5.071, 4.233, 10.659], [0.201, 0.11, 6.256], [7.448, 9.215, 10.136], [8.781, 4.296, 12.472], [3.078, 1.967, 12.368], [8.132, 2.924, 15.459], [5.418, 0.867, 12.461], [1.792, 2.91, 7.593], [9.182, 0.542, 5.944], [8.05, 4.247, 11.067], [8.315, 1.386, 9.582], [9.522, 5.233, 7.354], [6.122, 1.345, 15.172], [1.425, 2.244, 10.194], [10.381, 8.952, 8.69], [7.81, 1.194, 6.441], [5.103, 0.162, 6.477], [3.623, 8.076, 7.023], [9.857, 3.042, 8.632], [9.778, 0.804, 9.983], [5.194, 0.178, 8.085], [0.514, 9.245, 5.42], [6.644, 5.122, 7.028], [0.252, 3.848, 5.528], [9.777, 5.136, 5.767], [4.266, 1.421, 11.446], [4.813, 2.653, 10.432], [8.309, 4.967, 5.045], [3.05, 0.71, 20.139], [6.564, 8.718, 24.045], [6.566, 5.999, 23.86], [3.068, 7.254, 25.442], [3.067, 6.0, 23.86], [2.833, 7.168, 20.798], [7.384, 4.574, 18.036], [6.562, 1.998, 25.434], [4.727, 1.986, 21.989], [4.813, 0.705, 25.798], [8.119, 10.024, 22.183], [8.314, 9.836, 24.331], [1.315, 4.591, 24.348], [3.062, 3.473, 24.052], [4.294, 5.178, 15.926], [8.311, 3.146, 25.868], [10.061, 1.998, 25.436], [10.064, 3.477, 24.055], [10.353, 8.158, 16.43], [6.652, 1.707, 21.836], [10.194, 8.543, 21.307], [8.314, 8.4, 25.864], [3.058, 0.75, 23.847], [10.068, 6.005, 23.866], [10.061, 0.751, 23.847], [3.066, 8.72, 24.044], [7.663, 0.895, 17.216], [1.312, 3.145, 25.87], [6.563, 0.748, 23.846], [10.354, 0.252, 19.645], [4.814, 4.588, 24.341], [2.764, 1.526, 21.928], [11.338, 1.935, 21.904], [6.664, 5.328, 21.426], [4.816, 8.402, 25.863], [3.305, 9.1, 20.625], [8.396, 0.907, 19.134], [2.944, 5.452, 21.719], [10.043, 6.041, 20.213], [4.843, 5.038, 22.234], [6.565, 7.252, 25.443], [2.818, 3.709, 20.7], [2.135, 9.128, 18.868], [1.122, 5.008, 22.318], [8.311, 0.704, 25.803], [4.818, 5.957, 25.815], [3.468, 3.701, 16.764], [8.708, 2.961, 18.595], [6.611, 5.669, 19.476], [4.815, 9.837, 24.327], [6.701, 3.414, 20.879], [1.738, 10.041, 22.109], [8.315, 5.957, 25.821], [7.57, 7.33, 21.432], [10.065, 8.723, 24.053], [5.006, 9.51, 22.007], [10.133, 0.137, 21.686], [6.565, 3.472, 24.049], [1.322, 5.958, 25.824], [3.061, 1.998, 25.435], [3.255, 6.787, 16.468], [6.64, 9.095, 20.778], [9.522, 6.785, 21.923], [8.095, 9.308, 19.02], [1.316, 9.839, 24.329], [1.31, 0.704, 25.804], [10.067, 7.255, 25.449], [1.444, 0.629, 18.294], [8.314, 4.591, 24.346], [6.089, 8.742, 15.467], [4.812, 3.146, 25.864], [1.319, 8.401, 25.862], [8.533, 10.175, 13.455], [7.95, 5.517, 14.702], [3.287, 9.473, 14.881], [8.905, 5.334, 17.053], [3.48, 1.564, 14.916], [3.269, 0.777, 17.317], [10.552, 3.366, 16.574], [6.167, 5.49, 16.566], [5.189, 4.12, 14.161], [3.979, 4.806, 11.711], [8.761, 8.96, 9.201], [7.594, 1.83, 13.111], [4.093, 2.641, 18.924], [4.331, 8.887, 17.132], [1.407, 7.426, 14.807], [4.964, 8.866, 13.341], [1.417, 2.678, 14.754], [10.63, 5.277, 14.599], [8.478, 4.901, 22.231], [8.568, 7.687, 13.981], [1.372, 2.602, 18.574], [1.155, 3.959, 12.896], [8.786, 1.673, 21.053], [10.364, 8.005, 18.851], [6.193, 2.964, 17.387], [8.376, 9.411, 15.977], [7.341, 0.327, 10.376], [6.553, 0.653, 20.124], [10.423, 3.594, 20.546], [10.516, 0.719, 16.98]]}, "run_times": ["melt and quench of 2 cells with the learned potential PET-MAD, 64 runs (174 atoms): 2,699 to 5,147 s each on 4 vCPUs (AMD EPYC, Intel Xeon).", "r²SCAN relaxation, 128 runs (174 atoms): 419 to 4,135 s each on 16 vCPUs (AMD EPYC, Intel Xeon).", "a step, with no result as it stopped with an error, 8 runs: 7 to 9 s each on 16 vCPUs (AMD EPYC, Intel Xeon)."]}